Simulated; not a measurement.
{"film": "amorphous In–Ga–Zn oxide (In:Ga:Zn = 1:1:4)", "defect": "one added H", "series": "Added H atoms in amorphous In–Ga–Zn oxide (In:Ga:Zn = 1:1:4), from site to site", "method": "Plane-wave PAW DFT in our DFT code, at the one k-point (¼, ¼, ¼) and at the film's own fixed lattice. r²SCAN found the structures, with the middle of a smooth cutoff at 330 eV in the searches and then at 540 eV. HSE06, DD-PBE0 and HISS are single points at those structures, at 510 eV. DD-PBE0 has 1/ε∞ = 0.272 of exact exchange, by the film's calculated ε∞, and HISS is a double range-separated hybrid. An even number of electrons was relaxed without spin, and then tested for a lower magnetic state in r²SCAN, but in the hybrids only at saddles with a narrow gap. \"HSE06, relaxed\" is no single point, but has each structure converged again in HSE06. At each charge DFT relaxed starting structures about the site, and for a full shell that stayed there a learned potential proposed more. The lowest form at the site was taken, which needn't be the lowest in the cell. Where hops were searched, it then settled, step by step, into any lower minimum that it reaches with its electrons kept, either over less than 0.2 eV or, if that minimum is no hop away, by a way no higher than its lowest hop. Values are for the settled form unless they say otherwise. H was searched throughout one sphere, of radius 3.5 Å about an O, so its forms lie at different places. At +1 it's a hydroxyl. At −1 it was searched as H⁻ on metal, and separately as a hydroxyl beside two electrons that metals trap within 4.2 Å of the H, and a level takes the lower of those in each method unless it says otherwise. That second search mostly began by drawing two metals together as the O between them made way. It had no learned potential, hops or settling, so how fast its form arises is unknown, and charge 0 wasn't started from it. A formation energy has the Fermi level at the conduction edge, counts O from ½O₂ and H from ½H₂ at rest, and has Kumagai and Oba's correction for a charge's images. A level (q/q′) is the Fermi level at which those charges tie. Levels are counted from the same method's conduction edge in the perfect cell, with its atoms at rest, so a negative one is in the gap and a positive one in the band. That edge is at Γ, from a 2×2×2 mesh. Electrons that spread over more than a quarter of the atoms are the band's, and give no value. Atoms' shares and charges, lengths and harmonic wavenumbers are r²SCAN's. A free energy adds the ideal gas and three modes for each atom that comes or goes, and no other change in the film's vibrations or edges. To see whether the glass itself had relaxed, each full shell's form was undone, with any missing O put back in the best of up to 25 holes. A form one hop away wasn't, and may include such a gain. It's the end of one of the lowest few hops, and others may end lower. In, Ga and Zn count as bonded to O within 2.65, 2.35 and 2.5 Å, and to H within 2.45, 2.2 and 2.25. A bond to O is broken or made if it passes that by 0.15 Å on both sides. Coordinates are in Å from the O, the vacant site, the H or the middle of two H.", "film's_making": "The film is modelled by 6 cubic, periodic and stoichiometric cells of 156 atoms, with no surface and no hydrogen of their own. A learned potential cooled each from a melt, at 10 K/ps from 1,900 to 700 K, at no pressure. 2 more of this film's cells were dropped for beginning to crystallise. r²SCAN relaxed the cells to zero pressure, though a cube keeps a shear stress of about 1 GPa, and aged them: it put a vacancy (neutral, and +2) or a proton at each O, or a hydride beside each metal atom, relaxed, undid that and relaxed again, and kept any form that was over 0.04 eV lower with no O–O or metal–metal bond. A wider search can still find lower ones. A sputtered or ALD film isn't made so, and its structure may differ.", "known_errors": "At 34 sites r²SCAN's search was repeated with twice the effort and another seed. Of their 60 forms, 49 kept their energy within 0.05 eV. Seven came out lower, by up to 0.4 eV (about 30% of r²SCAN's gap), and four higher, by up to 0.75. Forms in five compositions were relaxed again in cells eight times as large, in r²SCAN at the lower cutoff and with no new search. Some bare vacancies then gave their electrons to the band, and fell by 0.4 to 1.5 eV (30% of r²SCAN's gap or more), so the small cell can hold forms that a film wouldn't. They were all three neutral ones whose filled level lay within 0.3 eV of the conduction edge, three of 13 from there to 0.7, and seven of nine at +1 within 0.6, but none of 13 deeper forms. With electrons kept at the defect, 39 levels moved by 0.05 eV (root mean square; 4% of that gap), and 81 formation energies by 0.06, but 20 others, in which more than five atoms move over 0.5 Å, by 0.18 (15%). At the same structures, 16 r²SCAN levels differed in VASP by 0.04 eV, and 40 formation energies by 0.07 (root mean squares; 3 and 5% of the gap). From each method's conduction edge, 29 levels lay on average 0.57 eV higher in r²SCAN than in the RPA with G₀W₀'s edge, and 0.40 higher in HSE06 (19 and 14% of G₀W₀'s gap). DD-PBE0's and HISS's differed from the RPA's by 2 and 5% of it (root mean squares), though their gaps are 17% wider. Those tests were made before the hydroxyl was searched at −1. With about twice the starts its energy stayed within 0.05 eV at 17 of 24 sites, fell at six, by up to 0.3 eV (about 25% of r²SCAN's gap), and rose at one, by 0.4. A site then also starts from the whole cell's other minima, which lowered about one in eight, by a median of 0.3 eV and up to 1.2. Others may be missed by as much. In cells eight times as large, 20 forms with two electrons trapped beside one H were relaxed again too. Five of the nine whose filled level lay over r²SCAN's conduction edge or within 0.3 eV of it gave them to the band, but none of 11 deeper ones. With their electrons kept, their levels moved by 0.05 eV (root mean square; 3% of r²SCAN's gap). With the hydroxyl, 13 r²SCAN levels differed in VASP by 0.02 eV (2% of the gap), and 11 lay on average 0.57 eV over the RPA's, HSE06's 0.36 over, DD-PBE0's 0.04 under and HISS's 0.06 over (19, 12, 1 and 2% of G₀W₀'s gap). The correction for images puts its whole charge at the H, which by a model of two point charges lowers its level by about 0.02 eV.", "lab_check": "We found no measured thermodynamic level or formation energy of this defect in an amorphous film, so those and their trends with composition are unchecked. r²SCAN and HSE06 make H a shallow donor in crystalline ZnO, In₂O₃ and β-Ga₂O₃, as H or muonium is observed to be, while DD-PBE0 and HISS put its (+1/−1) level 0.3 eV under β-Ga₂O₃'s conduction edge. In dense amorphous InGaZnO₄ each method makes the lowest H⁺ stabler than the lowest H⁻ up to the conduction edge, in all eight cells, and in HSE06 no neutral atom was stable at any of 58 sites, as measured carriers and muons imply. A hydroxyl beside two trapped electrons, which was searched after that check, is stabler than the cell's lowest H⁺ at the edge in one of them in DD-PBE0 and HISS, and in none in r²SCAN or HSE06. With no bar set, H⁻'s filled level there (at the 50 or so sites where it stood out from the valence band) was on average 27% shallower in HSE06 than a measured state that grows with H but may be OH's, and 3 to 6% deeper in HISS and DD-PBE0. Five of hydrogen's harmonic wavenumbers in crystalline ZnO and In₂O₃ were 5.3% from measured ones in r²SCAN (root mean square, with the stretches' anharmonicity taken out), which just misses our bar of 5%. HSE06's gap of amorphous InGaZnO₄ is 21% under measured ones, and DD-PBE0's and HISS's are 8 to 9% over.", "cell": {"atoms": "In12 Ga12 Zn48 O84", "side_Å": 12.55, "film's_density_g/cm³": 5.7}, "site": "cell 5, site 97, an O that was chosen at random, apart from its cell's others", "cell's_gap_eV": {"r²SCAN": 1.16, "HSE06": 2.33, "DD-PBE0": 3.24, "HISS": 3.21, "HSE06, relaxed": 2.36}, "calculated_static_permittivity_in_the_correction": 12.2, "charges": [{"charge": "+1", "starting_structures": "51, of which 13 went to another place or bonding", "hydrogen_is": "a hydroxyl", "hydrogen": [{"nearest_O_Å": 0.97, "next_O_Å": 1.91, "between_those_O_Å": 2.87, "nearest_O's_metals": "Zn at 1.97 Å (5 O), Zn at 2.07 Å (5 O), Zn at 2.09 Å (5 O)", "Bader_charge_e": 0.58}], "from_the_chosen_site_Å": 3.64, "film's_change": {"furthest_move": "Zn by 0.94 Å", "move_over_0.5_Å": "1 Zn", "bonds_broken": "2 Zn–O", "bonds_made": "2 Zn–O"}, "atoms_within_3.5_Å_xyz": "H 0.00 0.00 0.00; O -0.85 0.01 -0.48; O 1.64 -0.37 0.91; Zn -1.64 1.79 -0.19; Zn 0.24 -1.58 1.84; O 0.35 2.44 -0.16; Zn -0.46 -0.94 -2.30; Zn -2.22 -1.45 0.03; In 2.24 1.53 -0.02; O 1.47 -1.53 -1.77; Ga 2.24 -1.83 -0.14; O -1.59 -1.72 1.91; Zn 0.35 2.25 -2.18; O -1.30 -2.54 -1.36; O -0.55 0.93 -3.17; O 1.25 -3.09 0.86; O -3.49 0.12 0.00", "H's_wavenumbers_cm⁻¹": [3590, 915, 814], "formation_energy_eV": {"r²SCAN": -0.78, "HSE06": -0.57, "DD-PBE0": -0.19, "HISS": -0.24, "HSE06, relaxed": -0.54}, "of_which_the_images'_correction_in_r²SCAN_eV": 0.11, "to_add_for_a_free_energy_eV": {"for its H, against 0.05 bar of H₂": {"100 °C": 0.45, "250 °C": 0.57}}}, {"charge": "0", "searched_without": "any start from the hydroxyl beside trapped electrons, which with one electron may be a form too, and the lowest", "starting_structures": "2, of which 1 gave electrons to the conduction band", "hydrogen_is": "H on metal", "hydrogen": [{"nearest_O_Å": 2.453, "its_metals": "Zn at 1.73 Å (4 O), Zn at 2.02 Å (5 O)", "Bader_charge_e": -0.16}], "from_the_chosen_site_Å": 2.53, "film's_change": {"furthest_move": "Zn by 0.16 Å"}, "formation_energy_eV": {"r²SCAN": 1.89, "HSE06": 2.27, "DD-PBE0": 2.29, "HISS": 2.39}}, {"charge": "−1", "searched_as": "H⁻ on metal", "starting_structures": "45, of which 4 went to another place or bonding and 8 gave electrons to the conduction band", "hydrogen_is": "H on metal", "hydrogen": [{"nearest_O_Å": 2.583, "its_metals": "Zn at 1.64 Å (4 O), Zn at 1.71 Å (3 O)", "Bader_charge_e": -0.47}], "from_the_chosen_site_Å": 2.64, "film's_change": {"furthest_move": "O by 0.77 Å", "move_over_0.5_Å": "2 O and 1 Zn", "bonds_broken": "2 Zn–O", "bonds_made": "1 Zn–O"}, "atoms_within_3.5_Å_xyz": "H 0.00 0.00 0.00; Zn -1.49 -0.08 0.69; Zn 1.12 1.26 0.29; O -1.83 -1.81 -0.18; O 2.38 0.39 -1.07; O 0.06 2.59 -0.74; In 2.21 -1.77 -0.65; O 1.80 0.93 2.09; In -1.20 -1.56 -2.16; O -0.86 -0.85 2.75; O -0.73 0.50 -2.88; Zn 1.28 0.23 -2.72; Zn -1.48 2.02 -1.79; O 0.98 -1.74 -2.37; O -2.84 1.01 -0.76; O 2.16 -1.72 1.48; O -2.26 1.35 1.84; Zn 1.10 -0.77 3.05", "H's_wavenumbers_cm⁻¹": [1676, 968, 546], "highest_filled_Kohn–Sham_level_with_over_8%_on_H,_where_near_or_over_the_valence_edge_eV": {"HSE06": -2.09, "DD-PBE0": -3.0, "HISS": -2.93, "HSE06, relaxed": -2.14}, "formation_energy_eV": {"r²SCAN": 1.05, "HSE06": 0.9, "DD-PBE0": 0.5, "HISS": 0.51, "HSE06, relaxed": 0.88}, "of_which_the_images'_correction_in_r²SCAN_eV": 0.09, "to_add_for_a_free_energy_eV": {"for its H, against 0.05 bar of H₂": {"100 °C": 0.31}}}, {"charge": "−1", "searched_as": "a hydroxyl beside two trapped electrons", "starting_structures": "96, of which 45 gave electrons to the conduction band, 10 went to another place or bonding and 7 trapped their charge elsewhere in the film", "hydrogen_is": "a hydroxyl", "hydrogen": [{"nearest_O_Å": 1.002, "next_O_Å": 1.6, "between_those_O_Å": 2.59, "nearest_O's_metals": "Zn at 1.98 Å (3 O), Zn at 2.01 Å (4 O), Zn at 2.15 Å (5 O)", "Bader_charge_e": 0.63}], "trapped_electrons": {"of_the_highest_filled_level": "Zn with 3 O has 19% (and gains 0.52 e), In with 4 O has 17% (and gains 0.60 e)", "closest_of_those_metals": "Zn–In at 2.63 Å, against 3.92 in the perfect film"}, "from_the_chosen_site_Å": 3.36, "film's_change": {"furthest_move": "O by 4.20 Å", "move_over_0.5_Å": "5 O and 6 Zn", "bonds_broken": "1 In–O and 7 Zn–O", "bonds_made": "1 In–O and 8 Zn–O"}, "atoms_within_3.5_Å_xyz": "H 0.00 0.00 0.00; O -0.99 0.03 0.14; O 1.60 -0.11 0.08; Zn -1.04 -0.87 1.91; O 0.13 2.45 -0.84; Zn -1.79 1.82 -0.74; Zn -2.29 -1.22 -0.75; Ga 2.07 -1.55 -0.96; In 2.13 1.75 -0.71; Zn 2.18 -0.54 1.91; O 1.35 -1.15 -2.60; O 0.62 -0.83 3.00; O 1.29 -3.02 -0.24; Zn -0.54 -0.87 -3.18; O -1.41 -2.25 -2.12; Zn 0.11 3.34 0.97", "H's_wavenumbers_cm⁻¹": [2977, 1116, 1033], "trapped_electrons'_Kohn–Sham_level_eV": {"r²SCAN": -0.48, "HSE06": -1.16, "DD-PBE0": -1.99, "HISS": -1.7, "HSE06, relaxed": -1.2}, "formation_energy_eV": {"r²SCAN": 1.27, "HSE06": 0.9, "DD-PBE0": 0.52, "HISS": 0.57, "HSE06, relaxed": 0.87}, "of_which_the_images'_correction_in_r²SCAN_eV": 0.04, "relaxed_at_+1,_in_r²SCAN_at_the_lower_cutoff": {"over_the_form_given_at_+1_eV": 1.96, "film's_furthest_atom_from_its_first_place_Å": 4.02}}], "level_(+1/−1)_from_the_conduction_edge_eV": {"r²SCAN": 0.91, "HSE06": 0.74, "DD-PBE0": 0.34, "HISS": 0.37, "HSE06, relaxed": 0.71}, "that_level_with_each_form_at_−1_eV": {"searched as H⁻ on metal": {"r²SCAN": 0.91, "HSE06": 0.74, "DD-PBE0": 0.34, "HISS": 0.37, "HSE06, relaxed": 0.71}, "searched as a hydroxyl beside two trapped electrons": {"r²SCAN": 1.03, "HSE06": 0.74, "DD-PBE0": 0.35, "HISS": 0.41, "HSE06, relaxed": 0.71}}, "stable_charge_at_the_conduction_edge,_before_any_hop": {"r²SCAN": "+1", "HSE06": "+1", "DD-PBE0": "+1", "HISS": "+1", "HSE06, relaxed": "+1"}, "those_methods_agree_on_it": true, "repeats": [{"method": "r²SCAN in VASP 6.6.1, with its usual PAW potentials (In_d, Ga_d, Zn, O and H), at 600 eV and at the same k-point and structures. Where a filled level lies within 0.5 eV of the conduction edge, the lower of a singlet and a triplet is taken. A charged cell's PBEsol start warns of BRMIX, as it begins from neutral atoms. The gases, the alignment, the gap and the edge are VASP's own, the last two from a run at Γ alone.", "cell's_gap_eV": 1.16, "formation_energy_by_charge,_with_the_first_form_at_−1_eV": {"+1": -0.76, "−1": 1.05}, "level_(+1/−1)_with_the_first_form_at_−1,_from_the_conduction_edge_eV": 0.91}], "notes": ["At charge +1, it settled outside the places or the bonding that were searched, and the values are for where it went.", "At charge 0, in relaxed HSE06, the electrons lie in the conduction band, so there is no value.", "At charge 0, the program warns of gap_may_close in relaxed HSE06.", "At charge 0, relaxing in HSE06 led to another structure, with a move of 1.8 Å, so that has no value.", "In the second form at −1, the film doesn't go back once the defect is undone, but in r²SCAN stays 2.05 eV over where it began."], "note_on_the_runs": "A run of rough relaxations has up to four, with the time of all and the steps of the longest.", "run_times": ["rough r²SCAN relaxations of a search, in our DFT code, 31 runs (156 to 157 atoms): 44 to 535 s each on 8 vCPUs (AMD EPYC, Intel Xeon).", "relaxations with a learned potential, and not DFT, 2 runs (157 atoms): 6 s each on one shared H100.", "r²SCAN relaxation and single point, in our DFT code, 5 runs (156 to 157 atoms): 173 to 285 s each on 8 vCPUs (AMD EPYC).", "single points in HSE06, DD-PBE0, HISS, with the search for lower states, in our DFT code, 4 runs (156 to 157 atoms): 35 to 87 s each on one H200.", "HSE06 relaxation and single point, in our DFT code, 4 runs (156 to 157 atoms): 18 to 57 s each on one H200.", "r²SCAN force constants by finite differences, in our DFT code, 3 runs (157 atoms): 221 to 921 s each on 8 vCPUs (AMD EPYC, Intel Xeon).", "the molecule H₂ in each method, in our DFT code (2 atoms): 51 s on one H200.", "rough r²SCAN relaxations of a search, in our DFT code, 26 runs (156 to 157 atoms): 175 to 2,187 s each on 4 vCPUs (AMD EPYC, Intel Xeon).", "single points in HSE06, DD-PBE0, HISS, with the search for lower states, in our DFT code (157 atoms): 681 s on 16 vCPUs (AMD EPYC).", "HSE06 relaxation and single point, in our DFT code (157 atoms): 23 s on one H100.", "r²SCAN relaxation and single point, in our DFT code (156 atoms): 14 s on one H200.", "single points in r²SCAN, HSE06, DD-PBE0, HISS, with the search for lower states, in our DFT code (156 atoms): 105 s on one H200.", "single points in HSE06, with the search for lower states, in our DFT code (156 atoms): 33 s on one H200."]}